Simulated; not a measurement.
{"formula": "YNiSiC", "space_group": "P4/nmm", "property": "plasma frequency and Fermi velocity", "method": {"name": "r²SCAN", "program": "The DFT code and BoltzTraP2 26.3.1", "known_error": "In our tests on 28 metals, its plasma frequencies missed the measured ones by 13% in the median and were mostly too high, most of all in the magnets Fe and FeSn, at 1.7 and 2.6 times the measured."}, "notes": ["BoltzTraP2 interpolated the bands from 420 irreducible k-points. The sums over the Fermi surface are at 300 K, without spin–orbit coupling. The plasma frequency is Drude's, unscreened. All electrons are taken to have one mean free path λ, which isn't calculated. Correlations that make electrons heavier are left out."], "structure": {"origin_choice": 2, "cell": {"a": 3.647, "c": 8.647}, "sites": [["Y", "2c", 0.25, 0.25, 0.3559], ["Ni", "2a", 0.75, 0.25, 0], ["Si", "2c", 0.25, 0.25, 0.8406], ["C", "2c", 0.25, 0.25, 0.6339]], "relaxed_in": "r²SCAN", "starting_structure": "a calculated one from the Alexandria database"}, "values": {"plasma_frequency_eV": 3.57, "rms_fermi_velocity_1e5_m_per_s": 4.41, "resistivity_times_mean_free_path_1e-16_ohm_m2": 18.3, "lowest_plasma_frequency_eV": 3.44, "highest_plasma_frequency_eV": 3.63, "resistivity_times_mean_free_path_along_best_axis_1e-16_ohm_m2": 17.8, "resistivity_times_mean_free_path_along_worst_axis_1e-16_ohm_m2": 19.4}, "ground_state": {"method": "r²SCAN", "program": "dft", "energy_above_hull_meV_per_atom": 63, "magnetic_order": "none"}, "notes_on_the_results": {"notes": ["The plasma frequency is 3.63 eV in the ab plane and 3.44 along c, with a root mean square of 3.57. On their own k-mesh, these sums have 0.36 states per eV and atom at the Fermi level.", "The resistivity times λ is 17.8 × 10⁻¹⁶ Ω m² in the ab plane and 19.4 along c, with a harmonic mean of 18.3."]}, "run_times": {"this_property": ["r²SCAN single point with band energies, 2 runs (8 atoms, 384 k-points): 15 s (bands at 75 k-points) and 16 s (bands at 168 k-points) on 4 vCPUs (Intel Xeon).", "r²SCAN single point with band energies, 3 runs (8 atoms, 384 k-points): from 5 s (bands at 420 k-points) to 11 s (bands at 320 k-points) on 16 vCPUs, summing to 25 s.", "BoltzTraP2, band interpolation and Boltzmann transport, 3 runs (8 atoms, 6 bands): from 5 s (168 irreducible k-points) to 7 s (420 irreducible k-points) on 4 vCPUs (AMD EPYC), summing to 18 s.", "Together these used 9.9 vCPU-minutes."]}}